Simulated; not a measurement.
{"property": "XPS core-level shifts at a defect", "host": "monoclinic HfO₂", "formula": "HfO2", "space_group": "P2_1/c", "defect": "Sn on a site of Hf next to an interstitial Cu", "symbol": "Sn_Hf–Cu_i(+3)", "charge": 3, "series": ["Core-level shifts of Sn in monoclinic HfO₂", "Core-level shifts of the host's atoms around a guest on a site of Hf next to an interstitial Cu in monoclinic HfO₂"], "method": "Every value is calculated by DFT, and not measured, in the plane-wave PAW program VASP 6.6.1. The cell has 144 sites, on a lattice from r²SCAN in our DFT code, with one mean-value k-point, a cutoff of 410 eV, a finer grid for the density than usual and the PAW files Cu, Hf_sv_GW, O and Sn_d. The start is the lowest state of this charge in an earlier search of many sites, shapes and spins, in r²SCAN and HSE06. Its relaxation is in the meta-GGA r²SCAN, as a closed shell. That state's bonds, charges and core levels are used to choose at most three atoms, within 5.5 Å of the defect. On that structure, r²SCAN, the screened hybrid HSE06 and the GGA PBEsol give each one's binding energy as the difference of two total energies (ΔSCF), without and with a whole core hole. Its electron leaves the cell, the valence electrons relax, and the atoms and the other core electrons are held. The hole has no spin, and there is no spin–orbit coupling. Such an energy holds a constant of the PAW file, so only its shift is given, from a reference in the same supercell. Our own code aligns each cell with the perfect one by its far atoms' core levels, and takes out the potential of a charged defect's images, as Kumagai and Oba's point charges (Phys. Rev. B 89, 195205) in the crystal's calculated static permittivity. Bader charges are from critic2, with the smooth valence density summed in the whole density's basins, so they can differ from all-electron ones. The warm-ups start from neutral atoms' density, which in a charged cell draws a harmless warning from VASP's mixer (BRMIX).", "definitions": "A positive shift is to a higher binding energy. It's that between two peaks of one sample, with one Fermi level, in the limit of few defects. A defect that moves the Fermi level also moves all the peaks together, which isn't counted. A charged defect's own potential is counted, with no screening by free carriers or by a nearby defect of the other sign. The initial-state part is from the Kohn–Sham core level in the ground state, and the screening part is the rest, which is negative where the electrons screen the hole better than at the reference. The final state is the one that an SCF with a closed shell reached, and there are no satellites, widths or intensities. Few atoms lie beside a dilute defect, so a shift doesn't show that its peak could be seen. A small v is a vacancy.", "lab_check": "This method missed its lab check, whose mark was a mean miss of 25%. On 36 shifts of a host's atom with one or two known bonds changed, r²SCAN's mean miss was 0.63 eV, or 56% of the measured shifts' mean size (59% in HSE06 and 52% in PBEsol). Of the 34 that were measured at 0.3 eV or more, it gave 33 the right sign and 1 almost no shift, but it gave the smaller shift of Si–H in silicon the wrong sign. All are lines of O, C, Si, Ge or As, so no metal's line was checked, and none was measured at a lone defect in a bulk crystal. They are of the same bond at a surface, at an interface or in a film, where its strain, screening and charge differ. Our shift was too large in 13 of the 14 where our defect was charged (mostly O–H), and too small in 15 of the 22 where it was neutral. On 6 shifts between two forms of a guest, mostly in heavily doped or implanted samples, r²SCAN's mean miss was 2.55 eV (89%), with every sign right. Most of that miss is from two shifts in SiO₂ between forms of opposite charge, which it made about 2.5 times too large.", "known_error": "In our tests in r²SCAN, a cell about twice as large moved 35 shifts at 16 charged defects by a mean 0.02 eV (1.5% of their mean size) and at most 0.08, and 12 shifts at 6 neutral ones by a mean 0.04 eV (6%) and at most 0.15, at a deep defect in silicon. A cutoff of 600 eV with harder PAW files for the light elements moved 20 shifts by a mean 0.01 eV (0.7%). Like atoms' core levels in the perfect cells differ by up to 0.04 eV, and mostly by under 0.01, so a shift of under 0.1 eV means little. Searching 61 defects again, with three times the random moves, found a lower state at 7 of their 183 stable charges (4%).", "lines": [{"line": "Cu 2p", "atom": "Cu1", "which": "the defect's own Cu", "neighbours_in_r²SCAN": "4 O at 1.82 to 1.83 Å and 2 Hf at 2.58 Å", "Bader_charge_in_r²SCAN_e": 1.13, "against": "the line of Cu_Hf(-3) in the same crystal", "no_value": {"r²SCAN": "With the core hole, the far atoms feel about half of the usual charge or less, by a rough test of ours. So unless a filled defect level is only polarised, the valence band may have given the defect much of an electron, leaving a hole spread over the cell, whose energy this cell can't give."}}, {"line": "Sn 3d", "atom": "Sn2", "which": "the defect's own Sn", "neighbours_in_r²SCAN": "7 O at 2.03 to 2.39 Å", "Bader_charge_in_r²SCAN_e": 2.57, "against": "the line of Sn_Hf(0) in the same crystal", "shift_eV": {"r²SCAN": 0.71, "HSE06": 0.74, "PBEsol": 0.67}, "agreement_between_methods": "The three methods agree on the sign. They span 0.07 eV, or 10% of their mean size.", "parts_in_r²SCAN_eV": {"initial_state": 0.74, "screening": -0.03}, "alignment_and_images_included_in_r²SCAN_eV": 0.62, "reference_sites_in_r²SCAN": [{"neighbours": "7 O at 2.04 to 2.39 Å", "Bader_charge_e": 2.57}]}, {"line": "O 1s", "atom": "O5", "which": "the O whose bonds the defect changes most, or one of several such, which is on or near a site of its own, 1.8 Å from the nearest part of the defect", "neighbours_in_r²SCAN": "1 Cu at 1.83 Å, 2 Hf at 2.18 to 2.20 Å and 1 Sn at 2.29 Å", "Bader_charge_in_r²SCAN_e": -1.16, "against": "the line of O on the same kind of site in the perfect crystal", "note": "With the hole the lowest empty level lies only 0.17 eV in r²SCAN and 0.15 eV in PBEsol above the highest filled one, at this k-point. So some charge may have fallen towards that hole, or another final state may lie close by, and this shift is less sure.", "shift_eV": {"r²SCAN": 1.4, "HSE06": 1.59, "PBEsol": 1.32}, "shift_from_the_mean_line_of_all_its_sites_eV": {"r²SCAN": 1.16, "HSE06": 1.34, "PBEsol": 1.08}, "agreement_between_methods": "The three methods agree on the sign. They span 0.27 eV, or 19% of their mean size.", "parts_in_r²SCAN_eV": {"initial_state": 2.02, "screening": -0.62}, "alignment_and_images_included_in_r²SCAN_eV": 0.65, "reference_sites_in_r²SCAN": [{"share": 0.5, "neighbours": "4 Hf at 2.14 to 2.25 Å", "Bader_charge_e": -1.36, "shift_from_the_mean_eV": 0.24}, {"is_this_atom's": true, "share": 0.5, "neighbours": "3 Hf at 2.04 to 2.14 Å", "Bader_charge_e": -1.3, "shift_from_the_mean_eV": -0.24}]}], "structure_in_r²SCAN": {"shape": "One Cu lies between the sites, with 4 O at 1.82 to 1.83 Å and 2 Hf at 2.58 Å. One Sn lies on a 7-fold site of Hf, with 7 O at 2.03 to 2.39 Å. Those two atoms are 3.76 Å apart.", "largest_force_eV_per_Å": 0.03, "triplet_above_the_closed_shell_at_this_structure_and_k_point_eV": 1.27, "nearest_and_most_shifted_atoms": {"columns": "atom, x, y and z (Å from the defect's middle), Bader charge (e), and initial-state shift (eV; Cu 2p, Hf 4f, O 1s and Sn 3d) from its own site in the perfect crystal, or for one of the defect's own atoms from its reference", "rows": ["Cu1 -0.393 0.057 -1.837 +1.13 +8.72", "Sn2 0.393 -0.056 1.838 +2.57 +0.74", "O3 0.078 -1.526 -2.611 -1.16 +2.03", "O4 -0.847 1.639 -1.052 -1.16 +2.04", "O5 -0.407 -0.749 -0.197 -1.16 +2.02", "O6 -0.380 0.866 -3.480 -1.17 +1.94", "O7 -0.715 -1.617 2.521 -1.28 +0.75", "O8 -1.362 0.961 1.543 -1.28 +0.91", "O9 1.067 1.289 3.267 -1.33 +0.71", "O10 1.881 -1.254 0.880 -1.34 +0.80", "O11 1.469 1.398 0.654 -1.34 +0.75", "O12 1.607 -1.219 3.538 -1.34 +0.26", "Hf13 1.570 -0.160 -3.499 +2.61 +0.72", "Hf14 -2.351 0.282 -0.167 +2.61 +0.71", "O15 -2.716 -1.182 -1.686 -1.36 +0.66", "O16 1.949 1.298 -1.965 -1.36 +0.65", "Hf17 0.911 -2.408 -0.726 +2.67 +0.85", "O18 -3.168 -1.254 0.941 -1.34 +0.82"]}, "references": {"Cu_Hf(-3)": "One Cu lies 0.73 Å from a 7-fold site of Hf, with 4 O at 1.96 to 2.48 Å.", "Sn_Hf(0)": "One Sn lies on a 7-fold site of Hf, with 7 O at 2.04 to 2.39 Å."}, "primitive_cell_Å": ["5.1136 0.0000 -0.0068", "0.0000 5.1816 0.0000", "-0.8647 0.0000 5.2237"], "supercell_matrix": [[-1, 2, -1], [1, 2, 1], [2, -1, -1]], "nearest_image_Å": 12.4}, "run_times": ["r²SCAN relaxation in VASP, with core levels and a triplet's single point, 3 runs (144 to 145 atoms): 1,214 to 3,014 s each on 16 vCPUs (AMD EPYC, Intel Xeon).", "r²SCAN relaxation of the perfect cell in VASP, with core levels (144 atoms): 401 s on 16 vCPUs (AMD EPYC).", "r²SCAN single point in VASP, and its Bader charges in critic2, 4 runs (144 to 145 atoms): 299 to 893 s each on 16 vCPUs (AMD EPYC).", "r²SCAN single points without a core hole and with each, in VASP, from a semilocal warm-up, 4 runs (144 to 145 atoms): 464 to 1,325 s each on 16 vCPUs (AMD EPYC).", "HSE06 single point without a core hole, in VASP, from a semilocal warm-up, 3 runs (144 to 145 atoms): 1,511 to 1,545 s each on 16 vCPUs (AMD EPYC).", "HSE06 single point with a core hole, in VASP, from a semilocal warm-up, 5 runs (144 to 145 atoms): 1,078 to 2,079 s each on 16 vCPUs (AMD EPYC, Intel Xeon).", "PBEsol single points without a core hole and with each, in VASP, from a semilocal warm-up, 3 runs (144 to 145 atoms): 283 to 1,198 s each on 16 vCPUs (AMD EPYC, Intel Xeon).", "PBEsol single point without a core hole, in VASP, from a semilocal warm-up (144 atoms): 178 s on 16 vCPUs (AMD EPYC)."]}